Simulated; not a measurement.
{"material": "amorphous SiO₂/largely crystalline HfO₂ with an oxide layer of 50% Bi and 50% Sc, at 3.6×10¹⁴ cations/cm²", "family": "thinner and thicker dipole layers between amorphous silica and largely crystalline hafnia", "design": {"dopant": "Sc", "codopant": "Bi", "share": 50, "cations": 4}, "added_cations_1e14_per_cm2": {"Bi": 1.81, "Sc": 1.81}, "method": "Learned potentials made this structure. NEP89 quenched the two films, and PET-MAD relaxed them, and then, with every mass set to 25 u, melted the middle of the stack at 5000 K, held it at 3200 K for 4.5 ps, cooled it to 1400 K in 9 ps and then to 100 K, and relaxed it. r²SCAN at 500 eV (PAW, Γ point, dipole correction) then relaxed it for up to 12 steps, towards 0.12 eV/Å. Atoms tagged 0 stayed where the potentials put them, and those tagged 2 moved as one body. The undoped stacks' and crystalline oxides' values were calculated beforehand in the DFT code, with the same PAW files. A threshold shift is the vacuum step of a blank, which is the same stack with a layer of HfO₂, less this stack's. The blank's layer has as many cations as this one. What HSE06 adds to the blank is taken from a blank with eight. No cell was tested for whether bonds still join the silica to the hafnia.", "check_against_measurements": "At this dose the method failed its check. With La, Al and Y, mean shifts from the blank were 0.165 V off, where predicting no shift gives 0.166, though the three came out in the measured order. From the stack with no layer, which wasn't the check's zero, they were 0.05 V off. The measured values were interpolated or scaled from other doses, and the other elements and quantities are unchecked at this one. No measured shift was compared for Bi. Measured with Sc alone, in other stacks: −0.05 V for a whole film of its oxide, with fixed charge taken out (Adachi et al., ECS Transactions 11(4), 157, 2007).", "limits": "There is no silicon channel, gate metal or fixed charge, and the layer was put at the interface by hand. The potentials have no explicit long-range electrostatics. PET-MAD's energies favour large dipoles more than r²SCAN's do, so it probably exaggerates differences between layers. The slab's free faces can set its gap. The melt's height is fixed by an assumed volume for each oxide, which the added thickness mostly repeats.", "note": "This is one small glass. Its step scatters from glass to glass by 0.6 to 1.2 V, depending on the layer, so only the mean of many is a prediction. A state's shares are as the DFT code divides it among the atoms, and another division would give other shares.", "zero_of_the_shifts": "The blank only adds HfO₂ to HfO₂, which should shift nothing, yet its vacuum step lies 0.21 ± 0.05 V from that of the stack with no layer, for an unknown cause. So the zero of these shifts is unsure by about that much, and those from the blank were mostly more negative than the measured ones.", "threshold_shift_of_all_cells_V": {"mean": -0.332, "standard_error": 0.062, "cells": 126, "mean_from_the_stack_with_no_layer": -0.119}, "r2SCAN": {"vacuum_step_hafnia_less_silica_eV": -0.787, "slab_gap_eV": 3.74, "highest_filled_state_shares": {"O": 0.95, "Si": 0.01, "Hf": 0.03, "Bi": 0.0, "Sc": 0.01}, "lowest_empty_state_shares": {"O": 0.41, "Si": 0.02, "Hf": 0.26, "Bi": 0.23, "Sc": 0.07}, "threshold_shift_V": -1.099, "largest_force_left_eV_per_angstrom": 0.103, "dopants": {"Bi": {"effective_coordination_number": 3.31, "oxygen_bond_angstrom": 2.166, "share_of_its_oxygens_on_Si": 0.43, "share_of_its_oxygens_on_Hf": 0.71}, "Sc": {"effective_coordination_number": 4.59, "oxygen_bond_angstrom": 2.103, "share_of_its_oxygens_on_Si": 0.67, "share_of_its_oxygens_on_Hf": 0.58}}, "Si_O_Si_bridges": 38, "oxygens_on_one_Si": 21, "O_O_bonds": 0}, "structure_from_the_learned_potentials": {"cell_angstrom": [10.5, 10.5, 29.0], "elements": "O O Si O Si Si Si O O O O Si O O O O O O O Si O Si O Si O Si Si O O Si O Si O O O O O Si O O Si O Si Si O O Si O O O O Si Si O O O Si O Si O O O O O O O O Si O Si Si O Hf O O Hf O Hf O O Hf O Hf O O O O O Hf Hf O O Hf O O O O Hf O O Hf O O O O O O O Hf Hf O O O O Hf O Hf O Hf Hf O O Hf Hf Hf O O Hf O O Hf O Hf O O O O Hf O Hf O O O O Bi Bi Sc O O Sc O O O O", "tags": "0111000110110110100101010110110110111100010001011111101100011000100111012211111112222121122112112121121111221221212222211222112122222111221121211111111111", "positions_angstrom": [[1.367, 3.552, 9.47], [1.096, 4.932, 11.779], [6.965, 4.705, 9.929], [4.694, 3.453, 12.5], [2.68, 0.043, 7.675], [1.785, 3.06, 7.974], [7.221, 2.867, 6.359], [6.607, 7.444, 14.27], [9.008, 9.729, 11.386], [1.906, 1.447, 7.907], [7.364, 7.801, 11.438], [4.991, 7.511, 14.105], [5.672, 4.278, 9.062], [0.163, 0.777, 16.172], [4.606, 6.166, 13.185], [3.459, 10.0, 9.021], [3.142, 2.484, 14.364], [0.466, 3.497, 7.049], [2.461, 7.602, 9.0], [9.039, 0.126, 18.7], [6.526, 1.433, 5.958], [4.852, 5.347, 18.788], [8.234, 2.994, 7.711], [7.479, 9.357, 11.001], [9.153, 5.465, 6.981], [5.45, 4.835, 12.731], [8.325, 1.762, 14.101], [6.089, 9.77, 7.192], [6.257, 10.139, 11.749], [4.703, 9.832, 12.147], [8.081, 5.749, 9.299], [10.43, 8.922, 11.274], [10.279, 2.696, 11.196], [5.876, 3.805, 6.572], [1.264, 4.061, 19.746], [0.748, 9.327, 12.583], [6.326, 5.291, 11.381], [1.204, 3.445, 11.059], [10.291, 7.312, 8.294], [7.688, 7.738, 7.769], [4.943, 3.433, 7.882], [8.177, 2.285, 12.585], [8.811, 6.591, 8.102], [9.366, 3.856, 6.829], [3.839, 0.305, 6.527], [3.936, 8.786, 11.13], [5.399, 0.698, 6.924], [2.389, 2.644, 11.743], [9.0, 4.88, 11.81], [6.339, 5.894, 18.248], [9.195, 2.952, 14.919], [10.32, 5.862, 12.104], [8.81, 3.246, 11.483], [5.242, 8.067, 8.982], [7.725, 3.326, 10.311], [9.769, 6.248, 13.592], [3.756, 8.474, 9.553], [8.5, 3.417, 5.439], [6.584, 8.789, 8.359], [4.051, 0.794, 12.418], [4.63, 8.958, 13.492], [1.533, 9.385, 7.378], [3.312, 3.668, 7.672], [7.314, 9.8, 9.408], [8.815, 0.234, 14.228], [0.505, 9.265, 9.771], [5.182, 1.82, 8.114], [2.593, 7.912, 15.883], [4.882, 0.437, 16.182], [3.553, 2.29, 12.804], [1.046, 8.33, 8.557], [1.589, 7.168, 14.876], [8.424, 9.604, 22.026], [4.926, 0.539, 23.554], [10.281, 7.244, 11.27], [1.396, 0.062, 17.572], [1.06, 4.797, 16.087], [8.453, 5.334, 18.132], [5.374, 1.512, 18.8], [5.22, 4.168, 19.835], [10.113, 2.882, 19.487], [10.172, 5.472, 21.745], [1.42, 4.352, 22.03], [3.174, 0.216, 21.742], [3.172, 5.463, 21.736], [3.577, 4.932, 17.907], [10.174, 0.221, 21.734], [4.996, 9.22, 19.887], [1.512, 5.264, 18.089], [6.674, 6.939, 23.127], [1.422, 0.538, 23.555], [9.964, 3.952, 17.856], [6.483, 7.692, 19.464], [1.419, 2.98, 23.505], [4.143, 7.562, 15.488], [8.015, 0.234, 17.415], [4.919, 2.981, 23.509], [7.48, 3.858, 15.546], [3.172, 2.937, 21.548], [2.413, 7.377, 17.422], [6.735, 2.738, 19.412], [8.421, 5.791, 23.561], [8.448, 5.563, 16.042], [4.568, 6.747, 19.599], [1.386, 9.336, 19.871], [1.459, 6.755, 19.609], [10.172, 8.194, 21.548], [6.673, 8.192, 21.544], [10.372, 6.448, 15.568], [10.174, 6.942, 23.133], [4.923, 5.79, 23.55], [10.131, 9.36, 17.982], [10.174, 2.945, 21.547], [8.389, 4.142, 19.889], [3.174, 6.936, 23.123], [3.173, 8.189, 21.54], [10.175, 1.688, 23.128], [6.675, 0.22, 21.737], [6.674, 1.686, 23.132], [5.207, 10.246, 17.995], [6.418, 8.631, 17.744], [8.424, 0.538, 23.554], [1.423, 9.603, 22.026], [3.174, 1.686, 23.133], [10.243, 7.941, 19.409], [0.797, 1.436, 13.852], [8.423, 8.233, 23.5], [2.996, 8.169, 19.404], [4.922, 8.231, 23.498], [8.425, 2.98, 23.502], [4.923, 4.348, 22.03], [6.674, 5.467, 21.738], [8.424, 4.355, 22.032], [3.255, 9.782, 18.11], [10.235, 6.536, 17.715], [1.99, 9.468, 15.777], [1.425, 8.232, 23.499], [4.924, 9.602, 22.026], [7.145, 3.588, 17.508], [0.4, 10.119, 14.42], [1.425, 5.79, 23.556], [8.356, 1.537, 19.504], [6.668, 2.941, 21.551], [2.29, 1.895, 16.99], [7.755, 9.391, 15.745], [4.208, 2.381, 16.24], [0.852, 2.542, 15.445], [8.573, 9.495, 19.86], [0.055, 1.036, 18.844], [7.681, 6.536, 12.86], [6.655, 4.739, 13.847], [6.898, 2.034, 14.834], [8.407, 6.909, 19.462], [9.642, 8.448, 15.366]]}, "structure_after_r2SCAN": {"cell_angstrom": [10.5, 10.5, 29.0], "elements": "O O Si O Si Si Si O O O O Si O O O O O O O Si O Si O Si O Si Si O O Si O Si O O O O O Si O O Si O Si Si O O Si O O O O Si Si O O O Si O Si O O O O O O O O Si O Si Si O Hf O O Hf O Hf O O Hf O Hf O O O O O Hf Hf O O Hf O O O O Hf O O Hf O O O O O O O Hf Hf O O O O Hf O Hf O Hf Hf O O Hf Hf Hf O O Hf O O Hf O Hf O O O O Hf O Hf O O O O Bi Bi Sc O O Sc O O O O", "tags": "0111000110110110100101010110110110111100010001011111101100011000100111012211111112222121122112112121121111221221212222211222112122222111221121211111111111", "positions_angstrom": [[1.367, 3.552, 9.47], [1.134, 4.928, 11.753], [6.989, 4.676, 9.923], [4.79, 3.37, 12.533], [2.68, 0.043, 7.675], [1.785, 3.06, 7.974], [7.221, 2.867, 6.359], [6.696, 7.41, 14.238], [9.001, 9.68, 11.39], [1.906, 1.447, 7.907], [7.325, 7.772, 11.392], [5.079, 7.452, 14.099], [5.672, 4.278, 9.062], [0.346, 0.748, 16.103], [4.694, 6.09, 13.21], [3.459, 10.0, 9.021], [3.209, 2.508, 14.387], [0.466, 3.497, 7.049], [2.461, 7.602, 9.0], [9.206, 0.106, 18.65], [6.526, 1.433, 5.958], [4.983, 5.297, 18.732], [8.234, 2.994, 7.711], [7.468, 9.334, 10.996], [9.153, 5.465, 6.981], [5.535, 4.758, 12.758], [8.475, 1.708, 14.051], [6.089, 9.77, 7.192], [6.256, 10.123, 11.752], [4.712, 9.794, 12.162], [8.081, 5.749, 9.299], [10.418, 8.878, 11.254], [10.336, 2.667, 11.214], [5.876, 3.805, 6.572], [1.424, 4.005, 19.72], [0.78, 9.215, 12.545], [6.375, 5.226, 11.389], [1.25, 3.431, 11.062], [10.291, 7.312, 8.294], [7.688, 7.738, 7.769], [4.943, 3.433, 7.882], [8.223, 2.225, 12.542], [8.811, 6.591, 8.102], [9.366, 3.856, 6.829], [3.839, 0.305, 6.527], [3.93, 8.781, 11.127], [5.399, 0.698, 6.924], [2.473, 2.676, 11.732], [9.039, 4.834, 11.795], [6.465, 5.851, 18.182], [9.376, 2.91, 14.811], [10.345, 5.839, 12.066], [8.85, 3.206, 11.454], [5.242, 8.067, 8.982], [7.768, 3.3, 10.274], [9.829, 6.239, 13.554], [3.756, 8.474, 9.553], [8.5, 3.417, 5.439], [6.584, 8.789, 8.359], [4.038, 0.742, 12.463], [4.663, 8.881, 13.481], [1.533, 9.385, 7.378], [3.312, 3.668, 7.672], [7.314, 9.8, 9.408], [8.988, 0.191, 14.175], [0.505, 9.265, 9.771], [5.182, 1.82, 8.114], [2.715, 7.87, 15.857], [4.982, 0.384, 16.134], [3.591, 2.259, 12.824], [1.046, 8.33, 8.557], [1.714, 7.172, 14.812], [8.57, 9.543, 21.978], [5.072, 0.479, 23.505], [10.234, 7.202, 11.206], [1.561, 0.043, 17.531], [1.188, 4.782, 16.02], [8.603, 5.311, 18.086], [5.533, 1.504, 18.672], [5.371, 4.123, 19.778], [10.266, 2.854, 19.454], [10.317, 5.411, 21.697], [1.565, 4.292, 21.982], [3.32, 0.155, 21.694], [3.318, 5.403, 21.687], [3.706, 4.87, 17.855], [10.32, 0.16, 21.686], [5.148, 9.175, 19.833], [1.626, 5.212, 18.051], [6.819, 6.879, 23.079], [1.567, 0.477, 23.506], [10.169, 3.979, 17.851], [6.609, 7.643, 19.413], [1.565, 2.919, 23.456], [4.27, 7.493, 15.504], [8.195, 0.231, 17.355], [5.064, 2.921, 23.46], [7.656, 3.793, 15.514], [3.317, 2.877, 21.5], [2.517, 7.332, 17.389], [6.892, 2.7, 19.37], [8.566, 5.731, 23.512], [8.606, 5.501, 15.994], [4.691, 6.694, 19.545], [1.522, 9.288, 19.822], [1.573, 6.704, 19.566], [10.318, 8.134, 21.499], [6.818, 8.132, 21.496], [10.507, 6.409, 15.519], [10.319, 6.881, 23.084], [5.069, 5.73, 23.501], [10.286, 9.346, 17.929], [10.32, 2.884, 21.498], [8.536, 4.102, 19.834], [3.32, 6.876, 23.075], [3.319, 8.129, 21.491], [10.32, 1.627, 23.08], [6.82, 0.16, 21.688], [6.82, 1.625, 23.084], [5.335, 10.202, 17.95], [6.589, 8.619, 17.708], [8.57, 0.478, 23.506], [1.569, 9.542, 21.978], [3.319, 1.626, 23.084], [10.371, 7.918, 19.35], [0.998, 1.325, 13.761], [8.568, 8.173, 23.452], [3.117, 8.107, 19.364], [5.068, 8.171, 23.449], [8.571, 2.919, 23.454], [5.068, 4.288, 21.981], [6.82, 5.407, 21.69], [8.569, 4.294, 21.984], [3.395, 9.728, 18.081], [10.36, 6.532, 17.653], [2.154, 9.436, 15.754], [1.571, 8.171, 23.45], [5.07, 9.542, 21.978], [7.346, 3.543, 17.471], [0.554, 10.04, 14.383], [1.571, 5.73, 23.508], [8.508, 1.5, 19.463], [6.814, 2.881, 21.503], [2.447, 1.879, 16.981], [7.903, 9.385, 15.726], [4.362, 2.344, 16.255], [1.042, 2.478, 15.339], [8.742, 9.468, 19.806], [0.206, 1.024, 18.78], [7.726, 6.514, 12.815], [6.762, 4.677, 13.845], [7.082, 1.96, 14.851], [8.533, 6.881, 19.407], [9.775, 8.42, 15.348]]}, "run_times": ["melt and quench of 2 cells with the learned potential PET-MAD, 64 runs (154 atoms): 2,175 to 4,203 s each on 4 vCPUs (AMD EPYC, Intel Xeon).", "r²SCAN relaxation, 128 runs (154 atoms): 75 to 1,168 s each on 16 vCPUs (AMD EPYC, Intel Xeon).", "HSE06 single point, 4 runs (154 atoms): 345 to 671 s each on 16 vCPUs (AMD EPYC, Intel Xeon)."]}